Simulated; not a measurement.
{"formula": "FrZnBi", "space_group": "P-6m2", "property": "optical response and colour of a metal", "method": {"name": "r²SCAN+rVV10", "program": "dft", "known_error": "In our tests on 21 metals, its reflectance near 633 nm missed the measured one by 4 percentage points in the median, but by 19 to 28 in copper, TiN and AuAl₂, and in an earlier test by 38 in VN."}, "notes": ["The spectrum is that of independent particles, without local fields or spin–orbit coupling. The free electrons' damping isn't calculated, but taken as 0.1 eV. The transitions between bands are smeared by 0.1 eV, and their lifetimes, which would smooth peaks and dips, are left out.", "A reflectance is a flat surface's at normal incidence, and the colour is that of its mirror reflection in daylight. They and ε are means over polarisations. The film is free-standing and has that mean ε, and the sunlight is AM1.5G. The sphere is far smaller than the wavelength, and a value for a range is a mean over photon energy. The dip is the lowest clear local minimum from 390 to 750 nm, and its place is only rough.", "The remaining notes are on the crystal's structure and ground state.", "Nearly all the compounds of Fr from which the hull is built are copies of like elements' compounds, so a missing competing phase is likelier than usual.", "The ground state's two gaps alone don't show whether spin–orbit coupling has inverted the bands."], "caution": "Some of these results are doubtful; see the notes after them.", "values": {"unscreened_plasma_energy_of_free_electrons_eV": null, "polarisation_of_plasmon_and_onset": "none, as they are those of the mean ε", "lowest_plasmon_eV": null, "interband_onset_eV": null, "reflectance_percent": {"450 nm": 42, "550 nm": 37, "633 nm": 38, "650 nm": 37}, "permittivity_at_633_nm": {"ε1": 13, "ε2": 10}, "dip_in_reflectance": {"wavelength_nm": 420, "reflectance_percent": 37}, "interband_ε2": {"0.5 eV": 9.8, "0.75 eV": 6.4, "1 eV": 4.8, "1.25 eV": 4.1, "1.5 eV": 3.9, "2 eV": 11, "3 eV": 10, "5 eV": 3.6}, "colour_CIELAB": {"L*": 68, "a*": 2, "b*": -4, "C*": 5}, "sunlight_absorbed_by_an_opaque_piece_percent": 65, "daylight_through_a_10_nm_film_percent": 35, "width_of_hyperbolic_range_eV": 0.0, "absorption_of_a_small_sphere_in_water_um2_per_um3": {"400 to 700 nm": 11, "700 to 1350 nm": 2.4}, "mean_interband_ε2_from_800_to_2500_nm": 5.4}, "structure": {"cell": {"a": 4.688, "c": 6.176}, "sites": [["Fr", "1a", 0, 0, 0], ["Zn", "1d", "1/3", "2/3", 0.5], ["Bi", "1f", "2/3", "1/3", 0.5]], "relaxed_in": "r²SCAN+rVV10", "starting_structure": "a guess, made by putting other elements into another crystal's structure, with its cell estimated from like compounds, by learned potentials and a fit to DFT's volumes"}, "ground_state": {"method": "r²SCAN+rVV10", "program": "dft", "energy_above_hull_meV_per_atom": 0, "magnetic_order": "none"}, "notes_on_the_results": {"notes": ["In this method it is a semimetal, whose few free carriers depend on how the Fermi level is smeared. Their plasma energy comes out about 0.6 eV (0.8 across c and 0.1 along c), which is too rough to count as a value, and the plasmon gets none either.", "Up to 8 eV, the mean ε₂ of the transitions between bands has local peaks of 17 at 2.6 eV, 13 at 3.2 eV and 5.5 at 5.6 eV. It is already over 1 at 0.3 eV, the lowest energy that is looked at, so no onset is given.", "At 633 nm, by axis, ε is 15 + 13i across c and 9.2 + 4.2i along c. Depending on the polarisation, it reflects 43% across c and 28% along c, a contrast of 15 points.", "The absorption of a small sphere of it in water has no strong, clear peak between 0.5 and 5 eV, but rises to 82 μm² per μm³ by 5 eV. The sphere's plasmon needs ε₁ near −3.5 and a small ε₂.", "From 3.15 eV to 6.06 eV, ε₁ is negative for one polarisation and positive for another, and that is the widest of several such stretches. But to count as hyperbolic it has to be larger in size than ε₂ in both, and no such range is 0.05 eV wide. Within that stretch it comes nearest at 3.64 eV, where ε is −5.0 + 6.8i across c and 4.8 + 3.7i along c.", "The remaining notes are on the crystal's structure and ground state.", "The ground state's bands, in r²SCAN+rVV10, touch or overlap only slightly, and that functional can close a real gap."]}, "run_times": {"this_property": ["r²SCAN+rVV10 single point with independent-particle optics (3 atoms, 567 k-points, 32 empty bands, k·p interpolation between the k-points): 26 min on 4 vCPUs (Intel Xeon)."]}}